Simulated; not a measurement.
{"formula": "Ca(SCN)2·2H2O", "space_group": "Pnma", "property": "effective masses", "method": {"name": "r²SCAN+rVV10 without spin–orbit coupling or phonons, as the bare bands' conductivity masses, averaged over each edge's carriers at 300 K", "program": "The DFT code and BoltzTraP2 26.3.1", "known_error": "In our tests against HSE06 with spin–orbit coupling, r²SCAN's mean masses were 8% off for the electrons of 12 semiconductors and 13% off for the holes of nine, which were mostly too light."}, "notes": ["A carrier's mass is the harmonic mean over directions.", "The distance to the next band is the least at one k-point, among the states within 0.1 eV of the edge.", "The remaining notes are on the crystal's structure and ground state.", "The gap in r²SCAN+rVV10 is typically 20 to 30% too narrow, by our tests."], "structure": {"cell": {"a": 12.594, "b": 7.725, "c": 7.245}, "sites": [["Ca", "4c", 0.0456, 0.25, 0.0387], ["C", "4c", 0.1135, 0.25, 0.5727], ["C", "4c", 0.3679, 0.25, 0.0826], ["O", "8d", 0.103, 0.5523, 0.0662], ["N", "4c", 0.0644, 0.25, 0.7101], ["N", "4c", 0.4268, 0.25, 0.2074], ["H", "8d", 0.124, 0.5836, 0.1921], ["H", "8d", 0.1664, 0.5793, -0.0069], ["S", "4c", 0.1872, 0.25, 0.3868], ["S", "4c", 0.2823, 0.25, 0.9128]], "relaxed_in": "r²SCAN+rVV10", "starting_structure": "a measured one from the Crystallography Open Database"}, "values": {"electron_mass_mₑ": 2.7, "electron_masses_by_direction_mₑ": {"along b": 1.3, "along c": 3.5, "along a": 12}, "electron_density_of_states_mass_mₑ": 3.6, "effective_density_of_conduction_states_at_300_K_per_cm3": 1.7e+20, "conduction_bottom_at": "Γ", "distance_to_the_next_conduction_band_eV": 0.0, "hole_mass_mₑ": 2.2, "hole_masses_by_direction_mₑ": {"along b": 0.78, "along a": 21, "along c": 46}, "hole_density_of_states_mass_mₑ": 6.5, "effective_density_of_valence_states_at_300_K_per_cm3": 4.1e+20, "valence_top_at": "Γ", "distance_to_the_next_valence_band_eV": 0.0}, "ground_state": {"method": "r²SCAN+rVV10", "program": "dft", "energy_above_hull_meV_per_atom": 145, "magnetic_order": "none"}, "run_times": {"this_property": ["r²SCAN+rVV10 single point with band energies, 6 runs (52 atoms, 18 k-points): from 13 s (bands at 4 k-points) to 83 s (bands at 320 k-points) on 16 vCPUs, summing to 4.9 min.", "BoltzTraP2, band interpolation and Boltzmann transport (52 atoms, 17 bands, 376 irreducible k-points): 9 s on 4 vCPUs (AMD EPYC).", "Together these used 79 vCPU-minutes."]}}